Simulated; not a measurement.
{"material": "A free film of cubic P-43m (the rhombohedral R3m phase before any strain) HfO2 with (111) faces, 4 layers of cations thick, at its crystal's own lattice, bare", "series": ["A free film of HfO2 with faces that come from the fluorite cube's {111}, 4 layers of cations thick, at its crystal's own lattice, bare. What changes is the phase and its face.", "A free film of cubic P-43m (the rhombohedral R3m phase before any strain) HfO2 with (111) faces, at its crystal's own lattice, bare. What changes is the thickness.", "A free film of a compound in the phase cubic P-43m (the rhombohedral R3m phase before any strain) with (111) faces, 4 layers of cations thick, at its crystal's own lattice, bare. What changes is the compound."], "method": "Plane-wave PAW DFT in VASP 6.6.1, with static nuclei and a 600 eV cutoff, on a neutral periodic film of Hf16O32 with 14 Å of vacuum and a dipole correction. It was cut from the crystal's r²SCAN+rVV10 structure (indexed on a cell of 5.063, 5.063 and 5.063 Å at 90.0°, 90.0° and 90.0°), with a face of 7.160 × 7.160 Å at 60.0°. Energies are on a 1×2 k-mesh that is shifted off Γ. Levels are on a 2×2 one with Γ, which can miss a band's edge, and so are HSE06's energies, as differences from r²SCAN+rVV10's. One-shot HSE06 is HSE06's energy and levels on r²SCAN+rVV10's orbitals, without self-consistency. There is no vibrational energy, substrate or electrode. The learned potential PET-MAD, with an electrostatic term of ours, relaxed 498 arrangements of a face on 1 cut between the layers of cations, with the inside held, and then 20 whole films. With its steps, r²SCAN+rVV10 relaxed 3 structures, and this is the lowest that keeps the phase. The others ended -0.10 and -0.10 eV from it. No larger cell was searched, and no other phase unless the film fell into it. It was held to the symmetry that it was cut with. The other functionals' values are single points on that structure and on its crystal's. By our own marks, a film keeps its phase if at most a twentieth of its middle layers' bonds break, as few are new, and as vectors they lie within 0.11 Å of the crystal's on average. A bond that moves by over 1.2 Å counts as broken.", "known_errors": ["r²SCAN+rVV10's bare surface energies, as means over Wulff shapes, against 17 measured on oxides, nearly all by calorimetry on powders: 28% off on average (our mark is 25%), and 7 are too large in size; the changes between them are 79% off (mark 50%), and 37 of 49 go the right way. This missed our marks. The measurements disagree too: monoclinic ZrO2 has 3.45 J/m² by its heat of solution (Radha et al., 2009), and 1.93 by that of adsorbing water (Drazin and Castro, 2015).", "r²SCAN+rVV10's shifts of the outer atoms, against 18 from diffraction on TiO2, Al2O3, MgO and ZnO: 64% off on average (our mark is 40%), and 12 are too large in size; 16 of 18 have the right sign. This missed our marks.", "The crystals' ionisation energies in HSE06, one-shot or self-consistent, against 9 from photoemission on oxides and GaN: 7% off on average (our mark is 10%), and 3 are too large in size; the changes between them are 71% off (mark 50%), and 24 of 27 go the right way. This missed our marks.", "A search with twice the effort, from another seed, found a lower form, by over 0.02 J/m², in 0 of 40 bare films that keep their phase. The largest gain was 0.00 J/m², or 0% of their mean surface energy.", "The records give the forms so found, but a film with no such start may have missed as much.", "In PBEsol, Quantum ESPRESSO's energies for each area differ from VASP's by 1.1% on average, in 82 of our bare films.", "On average over the 348 of our bare HfO2 films that had both, one-shot HSE06 differs from self-consistent HSE06 by 0.3% in the energy for each area, +0.05 eV (+0.6%) in the ionisation energy and +0.13 eV (+2.5%) in the gap.", "Another code, our DFT code, with its own PAW files, puts the polar, antipolar and tetragonal crystals' r²SCAN+rVV10 energies over the monoclinic's within 2.1 meV per cation of VASP's, and within 3.5%."], "thickness_at_the_crystal's_density_nm": 1.17, "r²SCAN+rVV10_phase": "Of the 96 bonds that its middle has as cut, it has broken 0, and it has made 0 new. As vectors they lie 0.05 Å from the crystal's. The coordination there is 7.4. So it keeps its phase, but only while its symmetry is held. Without its symmetry, the lowest film that was found lies 0.10 eV a cell (7 meV per cation) lower in r²SCAN+rVV10, at the same lattice. Of the 96 bonds that that one's middle has as cut, it has broken 0, and it has made 0 new. As vectors they lie 0.19 Å from the crystal's. The coordination there is 7.3. So it has left its phase, as it was cut. Of the compound's crystals that we calculated, each turned and strained to fit, the nearest to its middle is tetragonal (P4₂/nmc), with the atoms a root-mean-square 0.06 Å off, and the next is cubic P-43m (the rhombohedral R3m phase before any strain), at 0.14 Å.", "energies": {"about": "The film's energy over that of its crystal, for the area of its two faces, so it's their mean.", "surface_energy_J_per_m2": {"r²SCAN+rVV10": 1.481, "r²SCAN": 1.235, "PBEsol": 1.175, "LDA": 1.42, "one-shot HSE06": 1.124, "HSE06": 1.122, "spread_as_percent_of_the_main_value": 24}, "the_compound's_usual_phase": "monoclinic (P2₁/c)", "the_film's_energy_over_that_phase's_crystal_meV_per_cation": {"r²SCAN+rVV10": 665.3, "r²SCAN": 604.3, "PBEsol": 562.9, "LDA": 619.5, "one-shot HSE06": 574.1, "HSE06": 572.6}, "its_own_crystal's_part_of_that_meV_per_cation": {"r²SCAN+rVV10": 152.1, "r²SCAN": 176.4, "PBEsol": 155.8, "LDA": 127.7, "one-shot HSE06": 184.8, "HSE06": 183.9}}, "r²SCAN+rVV10_stress": {"about": "The film's stress beyond its crystal's, as the mean of its two faces. It's positive where a face would shrink, and x is along the cell's first axis.", "surface_stress_N_per_m": {"xx": 5.95, "yy": 5.94, "xy": -0.01}}, "levels_eV": {"the_top's_vacuum_over_the_bottom's": {"r²SCAN+rVV10": 0.05, "r²SCAN": 0.05, "PBEsol": 0.05, "LDA": 0.05, "HSE06": 0.04}, "about_the_edges": "Against the vacuum beside each face. The film's own edges are its last filled and first empty levels, wherever in the film they lie. The crystal's edges are those of the bulk, placed by the mean potential at the middle layers' cations, so they leave out surface states and confinement.", "the_film's_own_edges": {"r²SCAN+rVV10": {"top": {"ionisation_energy": 7.08, "electron_affinity": 2.58}, "bottom": {"ionisation_energy": 7.03, "electron_affinity": 2.54}, "gap": 4.49}, "one-shot HSE06": {"top": {"ionisation_energy": 7.84, "electron_affinity": 2.1}, "bottom": {"ionisation_energy": 7.79, "electron_affinity": 2.05}, "gap": 5.74}, "HSE06": {"top": {"ionisation_energy": 7.77, "electron_affinity": 2.15}, "bottom": {"ionisation_energy": 7.72, "electron_affinity": 2.11}, "gap": 5.62}}, "the_crystal's_edges": {"r²SCAN+rVV10": {"top": {"ionisation_energy": 7.73, "electron_affinity": 2.82}, "bottom": {"ionisation_energy": 7.68, "electron_affinity": 2.77}, "gap": 4.9}, "one-shot HSE06": {"top": {"ionisation_energy": 8.43, "electron_affinity": 2.33}, "bottom": {"ionisation_energy": 8.38, "electron_affinity": 2.29}, "gap": 6.09}, "HSE06": {"top": {"ionisation_energy": 8.38, "electron_affinity": 2.39}, "bottom": {"ionisation_energy": 8.34, "electron_affinity": 2.35}, "gap": 5.99}}}, "r²SCAN+rVV10_structure": {"about": "Coordinations are Hoppe's effective ones, with their weighted bond lengths. An anion's charge is Bader's, with its hydrogens'. A face's anions are those down to 1.2 Å under its outer layer of cations.", "space_group_within_0.05_A": "P3m1", "its_cut_leaves_two_like_faces": false, "the_crystal": {"coordination": 7.3, "bond_A": 2.161, "bader_charge_e": 2.68, "anions": ["8 O on 4 cations at 2.20 Å, -1.34 e"]}, "layers_of_cations_from_the_top": {"coordination": [6.5, 7.4, 7.5, 6.6], "bond_A": [2.168, 2.163, 2.164, 2.17], "bader_charge_e": [2.67, 2.69, 2.69, 2.67]}, "spacings_between_them_A": [2.871, 2.926, 2.869], "their_changes_from_the_crystal's_percent": [-1.8, 0.1, -1.9], "each_face's_anions_and_any_foreign_ones_inside": {"top": ["4 O on 3 cations at 2.21 Å, -1.35 e", "4 O on 4 cations at 2.18 Å, -1.34 e"], "bottom": ["4 O on 3 cations at 2.21 Å, -1.35 e", "4 O on 4 cations at 2.18 Å, -1.34 e"]}, "cell_A": [[7.16, 0.0, 0.0], [3.58, 6.201, 0.0], [0.0, 0.0, 24.4]], "fractional_positions": {"O": "0.0000 0.0000 0.7128; 0.4913 0.4913 0.7059; 0.4913 0.0173 0.7059; 0.0173 0.4913 0.7059; 0.6667 0.6667 0.6530; 0.1528 0.1528 0.6431; 0.1528 0.6945 0.6431; 0.6945 0.1528 0.6431; 0.3333 0.3333 0.5947; 0.8222 0.8222 0.5863; 0.8222 0.3556 0.5863; 0.3556 0.8222 0.5863; 0.0000 0.0000 0.5359; 0.4852 0.4852 0.5256; 0.4852 0.0296 0.5256; 0.0296 0.4852 0.5256; 0.6667 0.6667 0.4747; 0.1558 0.1558 0.4657; 0.1558 0.6883 0.4657; 0.6883 0.1558 0.4657; 0.3333 0.3333 0.4145; 0.8192 0.8192 0.4057; 0.8192 0.3616 0.4057; 0.3616 0.8192 0.4057; 0.0000 0.0000 0.3562; 0.4894 0.4894 0.3488; 0.4894 0.0212 0.3488; 0.0212 0.4894 0.3488; 0.6667 0.6667 0.2931; 0.1555 0.1555 0.2872; 0.1555 0.6891 0.2872; 0.6891 0.1555 0.2872", "Hf": "0.3333 0.3333 0.6786; 0.3284 0.8358 0.6748; 0.8358 0.3284 0.6748; 0.8358 0.8358 0.6748; 0.6667 0.6667 0.5594; 0.6639 0.1681 0.5576; 0.1681 0.6639 0.5576; 0.1681 0.1681 0.5576; 0.0000 0.0000 0.4394; 0.9982 0.5009 0.4378; 0.5009 0.9982 0.4378; 0.5009 0.5009 0.4378; 0.3333 0.3333 0.3226; 0.3288 0.8356 0.3199; 0.8356 0.3288 0.3199; 0.8356 0.8356 0.3199"}}, "run_times": ["a crystal's r²SCAN+rVV10 relaxation in VASP, with steps from PET-MAD, 6 runs (12 atoms): 264 to 519 s each on 8 vCPUs (AMD EPYC).", "a search of the faces with the learned potential PET-MAD, 2 runs (48 atoms): 477 to 1,164 s each on 16 vCPUs (AMD EPYC).", "a film's r²SCAN+rVV10 relaxation in VASP, with steps from PET-MAD, 3 runs (48 atoms): 454 to 1,391 s each on 16 vCPUs (Intel Xeon).", "a film's single points in VASP, in r²SCAN+rVV10, r²SCAN, PBEsol and the LDA, with Bader's charges by critic2 (48 atoms): 919 s on 16 vCPUs (AMD EPYC).", "a film's one-shot HSE06 single point in VASP, after one in r²SCAN+rVV10 (48 atoms): 784 s on 16 vCPUs (AMD EPYC).", "a film's HSE06 single point in VASP, after one in r²SCAN+rVV10 (48 atoms): 4,187 s on 32 vCPUs (AMD EPYC).", "a crystal's single points in VASP, in r²SCAN+rVV10, r²SCAN, PBEsol and the LDA, with Bader's charges by critic2, 2 runs (12 atoms): 249 to 277 s each on 8 vCPUs (AMD EPYC).", "a crystal's one-shot HSE06 single point in VASP, after one in r²SCAN+rVV10, 3 runs (12 atoms): 135 to 213 s each on 8 vCPUs (AMD EPYC).", "a crystal's HSE06 single point in VASP, after one in r²SCAN+rVV10, 3 runs (12 atoms): 583 to 1,253 s each on 32 vCPUs (AMD EPYC).", "a crystal's r²SCAN+rVV10 relaxation in VASP, with steps from PET-MAD, 3 runs (12 to 24 atoms): 415 to 482 s each on 16 vCPUs (AMD EPYC).", "a crystal's single points in VASP, in r²SCAN+rVV10, r²SCAN, PBEsol and the LDA, with Bader's charges by critic2 (12 atoms): 176 s on 16 vCPUs (AMD EPYC)."]}